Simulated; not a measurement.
{"formula": "Bi2Ga4O9", "space_group": "Pbam", "property": "relaxed structure and ground state", "method": {"name": "PBE0", "program": "dft", "in_general": "The crystal is relaxed with density functional theory in a plane-wave PAW code, using PBE0, a hybrid functional with a quarter of exact exchange, with spin. DFT starts from a learned potential's guess (PET-MAD or PET-OMat) where that lies near the starting structure, and from the starting structure too where the guess goes far. A few collinear magnetic orders are tried wherever a moment survives, and the relaxation keeps the starting symmetry unless such an order lowers it. All this is at 0 K, for perfectly ordered crystals, without zero-point energy, spin–orbit coupling, a Hubbard U or long-range dispersion forces. Here r²SCAN relaxes each crystal first and searches its magnetic orders. PBE0 then relaxes it again on a coarser k-mesh, and its energy is corrected to the usual mesh by the change that r²SCAN shows between the two. In HSE06, where we tested it, that leaves an error of about 2 meV per atom in an insulator, and up to 20 in a metal. Where both functionals give a crystal no moments and a gap of over 0.15 eV, and r²SCAN shows that the coarser mesh displaces its structure, that is corrected in the same way.", "caveats": ["Spin–orbit coupling, which is left out, may narrow this gap. In our tests on 266 insulators with bismuth, pooled over methods from PBE and r²SCAN to hybrids and G₀W₀, it took 0.45 eV off the gap in the median, and up to 1.7."]}, "values": {"volume_Å3_per_atom": 13.09, "density_g_per_cm3": 7.11, "formation_energy_eV_per_atom": -1.716, "band_gap_eV": 5.03, "least_direct_gap_eV": 5.1, "magnetic_order": "none"}, "structure": {"cell": {"a": 7.987, "b": 8.318, "c": 5.912}, "sites": [["Bi", "4g", 0.1786, 0.3273, 0], ["Ga", "4e", 0, 0, 0.2587], ["Ga", "4h", 0.1492, 0.6622, 0.5], ["O", "2d", 0, 0.5, 0.5], ["O", "4g", 0.1467, 0.068, 0], ["O", "4h", 0.1327, 0.0913, 0.5], ["O", "8i", 0.13, 0.7923, 0.2438]], "relaxed_in": "PBE0", "starting_structure": "a measured one from the Crystallography Open Database", "before_relaxation": {"space_group": "Pbam", "cell": {"a": 7.93, "b": 8.305, "c": 5.898}, "sites": [["Bi", "4g", 0.1744, 0.3284, 0], ["Ga", "4e", 0, 0, 0.2588], ["Ga", "4h", 0.1482, 0.6622, 0.5], ["O", "2d", 0, 0.5, 0.5], ["O", "4g", 0.1471, 0.0722, 0], ["O", "4h", 0.1341, 0.0935, 0.5], ["O", "8i", 0.1305, 0.7922, 0.2432]]}}, "measured": ["Measured at 300 K: a = 7.930 Å, b = 8.305 Å and c = 5.898 Å (Liu et al., Inorganic Chemistry, 2015; COD 4342602). The relaxed volume is 1.1% larger. In the measured cell, the relaxed fractional coordinates put every atom within 0.04 Å of its measured place."], "notes_on_the_results": {"notes": ["Relaxed Bi₂Ga₄O₉: space group Pbam, 30 atoms in the primitive cell, 13.09 Å³ per atom, 7.11 g/cm³", "Neighbours: Bi has 6 O (3 at 2.12 to 2.17, 1 at 2.44 and 2 at 3.02 Å) [4 more O at 3.57 to 3.58 Å]. Ga1 has 6 O (2 at 1.93, 2 at 2.01 and 2 at 2.02 Å) [GaO₆ octahedron, angles 81 to 98°]. Ga2 has 4 O (1 at 1.80, 1 at 1.84 and 2 at 1.87 Å) [GaO₄ tetrahedron, angles 105 to 113°]. O1 has 2 Ga at 1.80 Å (180° apart). O2 has 2 Ga at 2.01 Å and 2 Bi at 2.17 and 2.44 Å. O3 has 3 Ga (1 at 1.84 and 2 at 1.93 Å). O4 has 2 Ga at 1.87 and 2.02 Å and 2 Bi at 2.12 and 3.02 Å. The shortest Ga–Ga distance is 2.85 Å and Bi–Ga 3.32 Å.", "Formation energy: −1.716 eV per atom, from rhombohedral Bi (space group R-3m), α-Ga (space group Cmce) and O₂ molecules.", "Magnetism: no moments.", "r²SCAN had relaxed the crystal to 13.03 Å³ per atom.", "Band gap (PBE0): 5.03 eV, indirect, from a point near k = (0, 0.22, 0) to the zone-boundary point k = (0, 0, 0.5). The least direct gap is 5.10 eV, at the zone-boundary point k = (0, 0, 0.5). Spin–orbit coupling, which is left out, may narrow this gap. In our tests on 266 insulators with bismuth, pooled over methods from PBE and r²SCAN to hybrids and G₀W₀, it took 0.45 eV off the gap in the median, and up to 1.7. On this structure r²SCAN's gap is 3.50 eV, and its least direct gap is 3.55 eV. Here k is in the reciprocal axes of the conventional cell."]}, "run_times": {"this_calculation": ["r²SCAN single point, 3 runs (30 atoms): from 7 s (12 k-points) to 23 s (24 k-points, spin-polarised) on 4 vCPUs, summing to 49 s.", "r²SCAN single point (30 atoms, 120 k-points): 14 s on 16 vCPUs (Intel Xeon).", "r²SCAN relaxation (30 atoms, 24 k-points, 5 steps): 17 s on 4 vCPUs (AMD EPYC 9R45).", "PBE0 relaxation (30 atoms, 12 k-points, 6 steps): 65 s on 16 vCPUs (AMD EPYC).", "r²SCAN single point with band energies, 2 runs (30 atoms, 24 k-points): 8 s (bands at 17 k-points) and 14 s (bands at 56 k-points) on 16 vCPUs (AMD EPYC).", "r²SCAN single point with band energies (30 atoms, 24 k-points, bands at 7 k-points): 13 s on 4 vCPUs (AMD EPYC).", "PBE0 single point with band energies (30 atoms, 16 k-points, bands at 2 k-points): 92 s on 16 vCPUs (Intel Xeon).", "Together these used 57 vCPU-minutes."]}}